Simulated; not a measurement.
{"material": "amorphous SiO₂/largely crystalline HfO₂ with an oxide layer of Lu, at 3.6×10¹⁴ cations/cm²", "family": "thinner and thicker dipole layers between amorphous silica and largely crystalline hafnia", "design": {"dopant": "Lu", "codopant": null, "share": 50, "cations": 4}, "added_cations_1e14_per_cm2": {"Lu": 3.63}, "method": "Learned potentials made this structure. NEP89 quenched the two films, and PET-MAD relaxed them, and then, with every mass set to 25 u, melted the middle of the stack at 5000 K, held it at 3200 K for 4.5 ps, cooled it to 1400 K in 9 ps and then to 100 K, and relaxed it. r²SCAN at 500 eV (PAW, Γ point, dipole correction) then relaxed it for up to 12 steps, towards 0.12 eV/Å. Atoms tagged 0 stayed where the potentials put them, and those tagged 2 moved as one body. The undoped stacks' and crystalline oxides' values were calculated beforehand in the DFT code, with the same PAW files. A threshold shift is the vacuum step of a blank, which is the same stack with a layer of HfO₂, less this stack's. The blank's layer has as many cations as this one. What HSE06 adds to the blank is taken from a blank with eight. No cell was tested for whether bonds still join the silica to the hafnia.", "check_against_measurements": "At this dose the method failed its check. With La, Al and Y, mean shifts from the blank were 0.165 V off, where predicting no shift gives 0.166, though the three came out in the measured order. From the stack with no layer, which wasn't the check's zero, they were 0.05 V off. The measured values were interpolated or scaled from other doses, and the other elements and quantities are unchecked at this one. No measured shift was compared for Lu.", "limits": "There is no silicon channel, gate metal or fixed charge, and the layer was put at the interface by hand. The potentials have no explicit long-range electrostatics. PET-MAD's energies favour large dipoles more than r²SCAN's do, so it probably exaggerates differences between layers. The slab's free faces can set its gap. The melt's height is fixed by an assumed volume for each oxide, which the added thickness mostly repeats.", "note": "This is one small glass. Its step scatters from glass to glass by 0.6 to 1.2 V, depending on the layer, so only the mean of many is a prediction. A state's shares are as the DFT code divides it among the atoms, and another division would give other shares.", "zero_of_the_shifts": "The blank only adds HfO₂ to HfO₂, which should shift nothing, yet its vacuum step lies 0.21 ± 0.05 V from that of the stack with no layer, for an unknown cause. So the zero of these shifts is unsure by about that much, and those from the blank were mostly more negative than the measured ones. This layer's mean shift is negative from the blank and positive from the stack with no layer, so the calculation doesn't show which way it moves a threshold.", "threshold_shift_of_all_cells_V": {"mean": -0.047, "standard_error": 0.087, "cells": 128, "mean_from_the_stack_with_no_layer": 0.166}, "r2SCAN": {"vacuum_step_hafnia_less_silica_eV": -0.919, "slab_gap_eV": 4.124, "highest_filled_state_shares": {"O": 0.95, "Si": 0.03, "Hf": 0.0, "Lu": 0.03}, "lowest_empty_state_shares": {"O": 0.41, "Si": 0.0, "Hf": 0.59, "Lu": 0.0}, "threshold_shift_V": -0.329, "largest_force_left_eV_per_angstrom": 0.106, "dopants": {"Lu": {"effective_coordination_number": 4.88, "oxygen_bond_angstrom": 2.191, "share_of_its_oxygens_on_Si": 0.8, "share_of_its_oxygens_on_Hf": 0.47}}, "Si_O_Si_bridges": 39, "oxygens_on_one_Si": 19, "O_O_bonds": 0}, "structure_from_the_learned_potentials": {"cell_angstrom": [10.5, 10.5, 28.0], "elements": "O O O O O O O O O O Si O O Si O Si O Si Si Si O O Si O Si Si O O O O O O O O O Si Si Si Si O O O O Si Si Si Si O O O O O O Si O Si Si Si O Si Si O O O Si O O O O O O O Hf O O Hf O O O Hf Hf O Hf O Hf Hf Hf Hf O Hf O O Hf O O O Hf Hf Hf O O O O O O O O O O O O Hf Hf O Hf Hf O O O Hf O O Hf O O O O O Hf O O O O O O Hf O O Hf O O O O Hf O O Lu Lu O Lu Lu O O O", "tags": "0000001010011001100101110011100000010111111100110101001010111010101111111112112222111122112121221122222111122212112212111111212121221221221122221111111111", "positions_angstrom": [[5.554, 1.892, 6.342], [6.562, 4.452, 5.834], [10.26, 9.547, 7.779], [0.335, 1.472, 8.898], [4.855, 10.169, 7.706], [3.696, 0.195, 5.366], [9.418, 0.984, 14.145], [0.95, 10.071, 5.452], [7.633, 7.66, 10.839], [6.982, 8.707, 7.807], [5.445, 3.518, 6.636], [9.11, 5.491, 11.986], [4.762, 2.579, 11.418], [2.313, 3.588, 6.27], [0.058, 5.784, 8.045], [3.368, 7.546, 9.669], [0.45, 6.297, 13.703], [0.138, 5.9, 6.43], [1.889, 1.726, 8.502], [5.644, 10.349, 13.789], [4.656, 7.613, 8.612], [1.977, 7.383, 8.872], [9.615, 6.769, 12.923], [3.815, 2.795, 15.141], [2.177, 0.62, 5.826], [10.296, 10.442, 9.108], [6.781, 2.515, 16.48], [2.305, 1.963, 12.063], [7.011, 7.854, 16.082], [8.821, 9.131, 5.749], [3.919, 3.954, 6.178], [5.776, 3.847, 8.226], [0.394, 7.495, 6.081], [2.238, 0.575, 7.434], [6.264, 9.827, 5.566], [4.85, 9.246, 11.227], [7.304, 8.705, 6.194], [3.302, 2.449, 10.842], [0.614, 6.594, 9.312], [7.803, 3.269, 12.551], [8.862, 9.932, 9.932], [6.171, 5.555, 10.311], [3.408, 8.929, 10.538], [2.419, 5.152, 11.171], [7.601, 5.665, 6.276], [6.919, 4.729, 9.03], [5.385, 2.36, 15.521], [4.904, 10.38, 12.345], [7.612, 5.646, 7.899], [3.47, 6.307, 10.722], [9.173, 5.46, 5.83], [6.031, 3.83, 14.642], [2.057, 3.175, 7.817], [10.387, 9.056, 6.237], [0.698, 10.18, 10.46], [5.102, 0.3, 6.222], [6.462, 6.746, 11.46], [5.566, 8.991, 8.572], [10.116, 2.924, 11.54], [9.036, 8.437, 10.621], [0.171, 0.61, 15.134], [7.103, 7.134, 5.739], [6.504, 5.924, 12.863], [1.957, 2.213, 5.403], [8.865, 3.929, 11.457], [1.336, 4.87, 5.92], [5.846, 9.631, 10.016], [8.077, 3.975, 9.968], [2.682, 4.644, 12.713], [9.9, 7.577, 9.59], [2.996, 1.442, 9.635], [9.778, 8.188, 12.077], [6.298, 7.572, 17.934], [5.936, 1.42, 14.217], [8.896, 4.552, 15.196], [1.313, 7.238, 21.102], [4.928, 6.467, 19.07], [10.418, 9.489, 15.438], [8.312, 5.873, 22.578], [10.063, 4.573, 22.207], [4.815, 1.989, 21.105], [4.815, 5.87, 22.574], [3.059, 6.294, 18.108], [8.29, 1.606, 18.93], [2.385, 2.979, 13.866], [9.558, 5.766, 18.587], [6.561, 9.822, 22.204], [6.566, 4.577, 22.205], [2.746, 3.861, 10.276], [6.546, 1.015, 17.976], [6.561, 8.35, 20.812], [4.279, 7.635, 17.051], [1.312, 1.988, 21.106], [3.107, 4.356, 17.792], [1.312, 8.678, 22.627], [8.311, 0.62, 22.581], [8.267, 9.143, 15.24], [10.02, 0.785, 18.458], [10.061, 9.824, 22.205], [3.064, 3.099, 20.82], [10.063, 3.1, 20.819], [8.31, 8.679, 22.624], [4.816, 3.43, 22.631], [10.126, 9.394, 18.272], [4.863, 1.099, 16.603], [5.716, 9.589, 18.089], [5.445, 2.597, 18.815], [4.809, 0.62, 22.577], [10.063, 8.349, 20.815], [3.063, 8.351, 20.815], [2.257, 9.663, 17.028], [8.312, 7.238, 21.099], [0.795, 8.33, 17.12], [8.608, 7.213, 14.145], [4.812, 7.238, 21.1], [3.064, 4.573, 22.207], [0.28, 4.471, 17.565], [1.314, 5.869, 22.575], [8.101, 7.168, 18.949], [6.279, 4.464, 18.858], [1.161, 1.969, 18.89], [1.243, 3.738, 15.293], [0.221, 5.534, 15.518], [1.294, 7.105, 18.861], [8.314, 3.43, 22.631], [7.932, 0.034, 16.635], [10.06, 5.821, 20.619], [4.637, 9.573, 14.766], [8.313, 1.987, 21.106], [6.389, 5.558, 17.172], [1.312, 3.427, 22.634], [3.055, 0.572, 20.62], [8.216, 4.379, 18.832], [3.063, 5.822, 20.62], [10.058, 0.571, 20.621], [1.646, 3.134, 17.32], [4.812, 8.678, 22.628], [6.56, 0.572, 20.62], [4.164, 9.625, 16.659], [7.109, 9.683, 13.758], [1.31, 0.619, 22.579], [6.564, 5.822, 20.617], [6.566, 3.1, 20.817], [3.061, 9.825, 22.205], [1.41, 1.08, 14.189], [9.754, 6.848, 16.795], [7.131, 5.83, 15.092], [0.377, 1.026, 12.018], [0.976, 5.714, 10.643], [8.091, 2.649, 14.685], [5.838, 3.922, 12.525], [1.832, 6.614, 16.385], [0.204, 1.453, 16.545], [5.313, 7.82, 11.818]]}, "structure_after_r2SCAN": {"cell_angstrom": [10.5, 10.5, 28.0], "elements": "O O O O O O O O O O Si O O Si O Si O Si Si Si O O Si O Si Si O O O O O O O O O Si Si Si Si O O O O Si Si Si Si O O O O O O Si O Si Si Si O Si Si O O O Si O O O O O O O Hf O O Hf O O O Hf Hf O Hf O Hf Hf Hf Hf O Hf O O Hf O O O Hf Hf Hf O O O O O O O O O O O O Hf Hf O Hf Hf O O O Hf O O Hf O O O O O Hf O O O O O O Hf O O Hf O O O O Hf O O Lu Lu O Lu Lu O O O", "tags": "0000001010011001100101110011100000010111111100110101001010111010101111111112112222111122112121221122222111122212112212111111212121221221221122221111111111", "positions_angstrom": [[5.554, 1.892, 6.342], [6.562, 4.452, 5.834], [10.26, 9.547, 7.779], [0.335, 1.472, 8.898], [4.855, 10.169, 7.706], [3.696, 0.195, 5.366], [9.265, 1.08, 13.955], [0.95, 10.071, 5.452], [7.531, 7.738, 10.741], [6.982, 8.707, 7.807], [5.445, 3.518, 6.636], [8.999, 5.583, 11.908], [4.699, 2.663, 11.333], [2.313, 3.588, 6.27], [0.058, 5.784, 8.045], [3.324, 7.564, 9.602], [0.328, 6.393, 13.601], [0.138, 5.9, 6.43], [1.889, 1.726, 8.502], [5.457, 10.477, 13.665], [4.656, 7.613, 8.612], [1.927, 7.435, 8.808], [9.492, 6.868, 12.838], [3.645, 2.963, 15.046], [2.177, 0.62, 5.826], [10.296, 10.442, 9.108], [6.563, 2.648, 16.398], [2.233, 2.008, 12.021], [6.796, 7.984, 15.937], [8.821, 9.131, 5.749], [3.919, 3.954, 6.178], [5.776, 3.847, 8.226], [0.394, 7.495, 6.081], [2.238, 0.575, 7.434], [6.264, 9.827, 5.566], [4.744, 9.309, 11.156], [7.304, 8.705, 6.194], [3.23, 2.497, 10.812], [0.564, 6.665, 9.279], [7.738, 3.353, 12.525], [8.827, 10.007, 9.871], [6.148, 5.581, 10.276], [3.33, 8.96, 10.442], [2.343, 5.202, 11.106], [7.601, 5.665, 6.276], [6.919, 4.729, 9.03], [5.204, 2.493, 15.398], [4.706, 10.486, 12.228], [7.612, 5.646, 7.899], [3.43, 6.308, 10.629], [9.173, 5.46, 5.83], [5.889, 3.94, 14.535], [2.057, 3.175, 7.817], [10.387, 9.056, 6.237], [0.678, 10.156, 10.452], [5.102, 0.3, 6.222], [6.373, 6.825, 11.386], [5.566, 8.991, 8.572], [10.098, 3.041, 11.558], [8.944, 8.499, 10.535], [-0.026, 0.711, 14.999], [7.103, 7.134, 5.739], [6.409, 6.019, 12.79], [1.957, 2.213, 5.403], [8.815, 3.997, 11.449], [1.336, 4.87, 5.92], [5.806, 9.677, 9.999], [8.058, 3.971, 9.952], [2.586, 4.725, 12.649], [9.817, 7.618, 9.525], [2.996, 1.45, 9.626], [9.662, 8.273, 11.994], [6.037, 7.706, 17.766], [5.748, 1.544, 14.098], [8.714, 4.664, 15.114], [1.045, 7.389, 20.914], [4.67, 6.595, 18.895], [10.208, 9.598, 15.286], [8.045, 6.024, 22.39], [9.795, 4.724, 22.019], [4.548, 2.14, 20.917], [4.548, 6.021, 22.386], [2.814, 6.41, 17.952], [8.033, 1.744, 18.767], [2.221, 3.086, 13.778], [9.295, 5.899, 18.411], [6.293, 9.973, 22.016], [6.298, 4.728, 22.017], [2.613, 3.882, 10.236], [6.289, 1.128, 17.862], [6.294, 8.5, 20.624], [4.022, 7.778, 16.891], [1.044, 2.138, 20.918], [2.867, 4.472, 17.654], [1.044, 8.829, 22.439], [8.043, 0.771, 22.393], [8.062, 9.259, 15.107], [9.751, 0.908, 18.287], [9.793, 9.975, 22.017], [2.796, 3.25, 20.632], [9.796, 3.25, 20.631], [8.042, 8.83, 22.436], [4.549, 3.581, 22.443], [9.892, 9.522, 18.101], [4.654, 1.213, 16.448], [5.468, 9.71, 17.939], [5.156, 2.704, 18.667], [4.542, 0.771, 22.389], [9.795, 8.5, 20.627], [2.795, 8.502, 20.627], [2.003, 9.841, 16.823], [8.045, 7.388, 20.912], [0.582, 8.465, 16.972], [8.472, 7.322, 14.04], [4.544, 7.389, 20.912], [2.796, 4.724, 22.019], [0.073, 4.613, 17.458], [1.046, 6.02, 22.387], [7.843, 7.31, 18.77], [6.013, 4.588, 18.677], [0.898, 2.085, 18.721], [1.035, 3.842, 15.171], [0.037, 5.644, 15.4], [1.064, 7.265, 18.701], [8.046, 3.581, 22.443], [7.713, 0.182, 16.472], [9.792, 5.972, 20.431], [4.449, 9.697, 14.635], [8.045, 2.138, 20.918], [6.126, 5.691, 17.008], [1.045, 3.578, 22.446], [2.788, 0.723, 20.432], [7.95, 4.514, 18.645], [2.795, 5.973, 20.432], [9.791, 0.722, 20.433], [1.409, 3.254, 17.184], [4.545, 8.829, 22.44], [6.292, 0.723, 20.432], [3.919, 9.756, 16.504], [6.921, 9.806, 13.619], [1.042, 0.77, 22.391], [6.297, 5.973, 20.429], [6.298, 3.251, 20.629], [2.794, 9.976, 22.017], [1.262, 1.168, 14.123], [9.534, 6.98, 16.637], [6.957, 5.948, 14.975], [0.28, 1.075, 11.965], [0.911, 5.815, 10.624], [7.956, 2.733, 14.656], [5.757, 4.013, 12.419], [1.615, 6.742, 16.241], [-0.096, 1.599, 16.377], [5.214, 7.888, 11.759]]}, "run_times": ["melt and quench of 2 cells with the learned potential PET-MAD, 64 runs (154 atoms): 1,735 to 4,875 s each on 4 vCPUs (AMD EPYC, Intel Xeon).", "r²SCAN relaxation, 128 runs (154 atoms): 93 to 988 s each on 16 vCPUs (AMD EPYC, Intel Xeon).", "HSE06 single point, 4 runs (154 atoms): 385 to 633 s each on 16 vCPUs (AMD EPYC, Intel Xeon)."]}